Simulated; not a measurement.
{"series": "Ions by the loss of CO from MCp(C2Me2)(CO), in the gas", "what_changes": "the central atom, M", "about": "These values are gathered from the members' own records, and the series may have further members that aren't given here. A pair of members is compared in the methods that have both. The methods disagree on it if two put it in opposite orders, each by more than any stated margin, and it's otherwise too close to tell if one is within that margin. Signs are counted likewise. A percentage is null where the mean size is within the margin. Agreement between methods doesn't show that they're right.", "quantities": [{"quantity": "the threshold at 0 K of dissociative ionisation, in eV", "methods_and_checks": ["A threshold is the least energy that an electron has to bring for the parts at rest, with no barrier or resonance calculated, and a negative one means that the step gives out energy. Single points in PySCF, in a triple-zeta basis with diffuse functions (quadruple zeta for CCSD(T)), on ωB97X-D3(BJ) structures, with a shared spin–orbit shift and, unless the value is vertical, zero-point energy. A member may never have been made. Each ion has the lowest form that any start reached. Other isomers weren't searched for, and may lie lower. The check that follows covers only the members that are marked as within it. On 16 measured thresholds of dissociative ionisation (of halomethanes, three hydrides and three carbonyls), ωB97M-V is off by a mean of 0.25 eV (2.1%), which passes the limit of 3% that was set beforehand, as do its trends."], "members": [{"member": "e⁻ + MnCp(C2Me2)(CO) → MnCp(C2Me2)⁺ + CO + 2 e⁻", "note": "The methods disagree on the spin of MnCp(C2Me2)(CO): the singlet is lower in r²SCAN-D4 and B2GP-PLYP-D3(BJ), by up to 0.58 eV. The relaxed MnCp(C2Me2)(CO) is taken as the triplet in every method. In the reference determinant of B2GP-PLYP-D3(BJ), MnCp(C2Me2)(CO) is a mixture of spins (⟨S²⟩ is 2.68, against 2.00 for a pure triplet), which makes B2GP-PLYP-D3(BJ) less sure.", "ωB97M-V": 6.21, "PBE0-D3(BJ)": 6.47, "r²SCAN-D4": 7.26, "B2GP-PLYP-D3(BJ)": 6.37}, {"member": "e⁻ + CoCp(C2Me2)(CO) → CoCp(C2Me2)⁺ + CO + 2 e⁻", "note": "The double hybrid lies 0.65 eV outside the other functionals' range for this value. Either side may be wrong, as where one determinant describes a species badly. ", "ωB97M-V": 7.07, "PBE0-D3(BJ)": 7.32, "r²SCAN-D4": 8.18, "B2GP-PLYP-D3(BJ)": 8.84}, {"member": "e⁻ + RhCp(C2Me2)(CO) → RhCp(C2Me2)⁺ + CO + 2 e⁻", "ωB97M-V": 8.06, "PBE0-D3(BJ)": 8.24, "r²SCAN-D4": 8.34, "B2GP-PLYP-D3(BJ)": 8.38}, {"member": "e⁻ + IrCp(C2Me2)(CO) → IrCp(C2Me2)⁺ + CO + 2 e⁻", "ωB97M-V": 8.17, "PBE0-D3(BJ)": 8.37, "r²SCAN-D4": 8.41, "B2GP-PLYP-D3(BJ)": 8.43}], "agreement": {"margin": 0.05, "all methods": {"on_each_member's_sign": {"agree": 4, "disagree": 0}, "on_each_pair's_order": {"agree": 3, "disagree": 2, "too_close_to_tell": 1}}, "PBE0-D3(BJ) against ωB97M-V": {"on_each_member's_sign": {"agree": 4, "disagree": 0}, "on_each_pair's_order": {"agree": 6, "disagree": 0}, "mean_difference": 0.222, "mean_absolute_difference_as_percent_of_the_mean_size": 3.0, "mean_absolute_difference_in_changes_between_members_as_percent_of_their_mean_size": 4.2}, "r²SCAN-D4 against ωB97M-V": {"on_each_member's_sign": {"agree": 4, "disagree": 0}, "on_each_pair's_order": {"agree": 6, "disagree": 0}, "mean_difference": 0.67, "mean_absolute_difference_as_percent_of_the_mean_size": 9.1, "mean_absolute_difference_in_changes_between_members_as_percent_of_their_mean_size": 49.2}, "B2GP-PLYP-D3(BJ) against ωB97M-V": {"on_each_member's_sign": {"agree": 4, "disagree": 0}, "on_each_pair's_order": {"agree": 3, "disagree": 2, "too_close_to_tell": 1}, "mean_difference": 0.627, "mean_absolute_difference_as_percent_of_the_mean_size": 8.5, "mean_absolute_difference_in_changes_between_members_as_percent_of_their_mean_size": 71.2}}}, {"quantity": "the threshold at 0 K of dissociative attachment, with the electron on what remains, in eV", "methods_and_checks": ["A threshold is the least energy that an electron has to bring for the parts at rest, with no barrier or resonance calculated, and a negative one means that the step gives out energy. Single points in PySCF, in a triple-zeta basis with diffuse functions (quadruple zeta for CCSD(T)), on ωB97X-D3(BJ) structures, with a shared spin–orbit shift and, unless the value is vertical, zero-point energy. A member may never have been made. Each ion has the lowest form that any start reached. Other isomers weren't searched for, and may lie lower. Thresholds of attachment aren't checked against measurements."], "members": [{"member": "e⁻ + MnCp(C2Me2)(CO) → MnCp(C2Me2)⁻ + CO", "note": "The methods disagree on the spin of MnCp(C2Me2)(CO): the singlet is lower in r²SCAN-D4 and B2GP-PLYP-D3(BJ), by up to 0.58 eV. The relaxed MnCp(C2Me2)(CO) is taken as the triplet in every method. The methods disagree on the spin of MnCp(C2Me2)⁻: the sextet is lower in B2GP-PLYP-D3(BJ), by up to 0.26 eV. The relaxed MnCp(C2Me2)⁻ is taken as the quartet in every method. Its own record has more doubts.", "ωB97M-V": 0.18, "PBE0-D3(BJ)": 0.52, "r²SCAN-D4": 0.94, "B2GP-PLYP-D3(BJ)": 0.85}, {"member": "e⁻ + CoCp(C2Me2)(CO) → CoCp(C2Me2)⁻ + CO", "note": "In the reference determinant of B2GP-PLYP-D3(BJ), CoCp(C2Me2)⁻ is a mixture of spins (⟨S²⟩ is 1.01, against 0.75 for a pure doublet), which makes B2GP-PLYP-D3(BJ) less sure.", "ωB97M-V": -0.07, "PBE0-D3(BJ)": 0.2, "r²SCAN-D4": 0.56, "B2GP-PLYP-D3(BJ)": 1.05}, {"member": "e⁻ + RhCp(C2Me2)(CO) → RhCp(C2Me2)⁻ + CO", "note": "ωB97M-V lies 0.33 eV outside the other functionals' range for this value, so the main value is unsure. In smaller compounds of transition metals where it did so, CCSD(T) usually lay towards the others.", "ωB97M-V": 0.45, "PBE0-D3(BJ)": 0.78, "r²SCAN-D4": 0.9, "B2GP-PLYP-D3(BJ)": 0.91}, {"member": "e⁻ + IrCp(C2Me2)(CO) → IrCp(C2Me2)⁻ + CO", "note": "ωB97M-V lies 0.35 eV outside the other functionals' range for this value, so the main value is unsure. In smaller compounds of transition metals where it did so, CCSD(T) usually lay towards the others.", "ωB97M-V": 0.98, "PBE0-D3(BJ)": 1.34, "r²SCAN-D4": 1.41, "B2GP-PLYP-D3(BJ)": 1.33}], "agreement": {"margin": 0.05, "all methods": {"on_each_member's_sign": {"agree": 3, "disagree": 1}, "on_each_pair's_order": {"agree": 3, "disagree": 2, "too_close_to_tell": 1}}, "PBE0-D3(BJ) against ωB97M-V": {"on_each_member's_sign": {"agree": 3, "disagree": 1}, "on_each_pair's_order": {"agree": 6, "disagree": 0}, "mean_difference": 0.325, "mean_absolute_difference_as_percent_of_the_mean_size": 77.4, "mean_absolute_difference_in_changes_between_members_as_percent_of_their_mean_size": 8.2}, "r²SCAN-D4 against ωB97M-V": {"on_each_member's_sign": {"agree": 3, "disagree": 1}, "on_each_pair's_order": {"agree": 5, "disagree": 0, "too_close_to_tell": 1}, "mean_difference": 0.568, "mean_absolute_difference_as_percent_of_the_mean_size": 135.1, "mean_absolute_difference_in_changes_between_members_as_percent_of_their_mean_size": 34.2}, "B2GP-PLYP-D3(BJ) against ωB97M-V": {"on_each_member's_sign": {"agree": 3, "disagree": 1}, "on_each_pair's_order": {"agree": 4, "disagree": 2}, "mean_difference": 0.65, "mean_absolute_difference_as_percent_of_the_mean_size": 154.8, "mean_absolute_difference_in_changes_between_members_as_percent_of_their_mean_size": 73.7}}}]}